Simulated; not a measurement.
{"formula": "Sb16Se21S3", "space_group": "P-1", "property": "electric field gradients and quadrupole couplings", "method": {"name": "r²SCAN+rVV10", "program": "dft", "known_error": "In our tests on 74 crystals, 83 quadrupole couplings of various elements lay typically 10% from the measured ones, and within 25% four times in five, though small ones can be far off."}, "notes": ["The gradients are for atoms at rest. Vzz is the tensor's principal value of largest size. A coupling is the size of eQVzz/h, for the isotope's tabulated quadrupole moment Q (Stone, IAEA, INDC(NDS)-0833, 2021). A site's number counts its element's sites in the structure's order.", "Spin–orbit coupling is left out, which can move the gradients at and beside Sb. In our tests it moved some heavy elements' by next to nothing, and Bi's in Bi₂Se₃ by over half.", "The remaining notes are on the crystal's structure and ground state.", "Without spin–orbit coupling, a narrow gap in r²SCAN+rVV10 of a compound of Sb, Te, Hg or Tl can be too wide as well as too narrow."], "caution": "Some of these results are doubtful; see the notes after them.", "values": {"sites": {"Sb1": {"Vzz_1e21_V_per_m2": -13.8, "asymmetry": 0.33, "Vzz_axis": "at 42° to its shortest bond (to Se)", "isotope": "121Sb", "quadrupole_coupling_size_MHz": 181, "highest_NQR_line_MHz": 53.2}, "Sb2": {"Vzz_1e21_V_per_m2": -20.9, "asymmetry": 0.05, "Vzz_axis": "towards a neighbouring Se", "isotope": "121Sb", "quadrupole_coupling_size_MHz": 275, "highest_NQR_line_MHz": 82.4}, "Sb3": {"Vzz_1e21_V_per_m2": -17.6, "asymmetry": 0.2, "Vzz_axis": "at 15° to its shortest bond (to Se)", "isotope": "121Sb", "quadrupole_coupling_size_MHz": 231, "highest_NQR_line_MHz": 68.8}, "Sb4": {"Vzz_1e21_V_per_m2": -14.4, "asymmetry": 0.39, "Vzz_axis": "at 43° to its shortest bond (to Se)", "isotope": "121Sb", "quadrupole_coupling_size_MHz": 190, "highest_NQR_line_MHz": 55.3}, "Sb5": {"Vzz_1e21_V_per_m2": -17.2, "asymmetry": 0.06, "Vzz_axis": "at 14° to its shortest bond (to S)", "isotope": "121Sb", "quadrupole_coupling_size_MHz": 226, "highest_NQR_line_MHz": 67.9}, "Sb6": {"Vzz_1e21_V_per_m2": -14.1, "asymmetry": 0.49, "Vzz_axis": "at 44° to its shortest bond (to S)", "isotope": "121Sb", "quadrupole_coupling_size_MHz": 185, "highest_NQR_line_MHz": 53.2}, "Sb7": {"Vzz_1e21_V_per_m2": -16.7, "asymmetry": 0.09, "Vzz_axis": "at 20° to its shortest bond (to Se)", "isotope": "121Sb", "quadrupole_coupling_size_MHz": 220, "highest_NQR_line_MHz": 65.8}, "Sb8": {"Vzz_1e21_V_per_m2": -15.4, "asymmetry": 0.36, "Vzz_axis": "at 57° to its shortest bond (to Se)", "isotope": "121Sb", "quadrupole_coupling_size_MHz": 202, "highest_NQR_line_MHz": 59.2}, "Sb9": {"Vzz_1e21_V_per_m2": -14.1, "asymmetry": 0.33, "Vzz_axis": "at 40° to its shortest bond (to Se)", "isotope": "121Sb", "quadrupole_coupling_size_MHz": 185, "highest_NQR_line_MHz": 54.4}, "Sb10": {"Vzz_1e21_V_per_m2": -20.1, "asymmetry": 0.04, "Vzz_axis": "at 13° to its shortest bond (to Se)", "isotope": "121Sb", "quadrupole_coupling_size_MHz": 264, "highest_NQR_line_MHz": 79.3}, "Sb11": {"Vzz_1e21_V_per_m2": -18.2, "asymmetry": 0.24, "Vzz_axis": "at 13° to its shortest bond (to Se)", "isotope": "121Sb", "quadrupole_coupling_size_MHz": 239, "highest_NQR_line_MHz": 70.8}, "Sb12": {"Vzz_1e21_V_per_m2": -15.4, "asymmetry": 0.31, "Vzz_axis": "at 56° to its shortest bond (to Se)", "isotope": "121Sb", "quadrupole_coupling_size_MHz": 202, "highest_NQR_line_MHz": 59.6}, "Sb13": {"Vzz_1e21_V_per_m2": -15.4, "asymmetry": 0.35, "Vzz_axis": "at 54° to its shortest bond (to Se)", "isotope": "121Sb", "quadrupole_coupling_size_MHz": 202, "highest_NQR_line_MHz": 59.1}, "Sb14": {"Vzz_1e21_V_per_m2": -17.2, "asymmetry": 0.05, "Vzz_axis": "at 17° to its shortest bond (to Se)", "isotope": "121Sb", "quadrupole_coupling_size_MHz": 226, "highest_NQR_line_MHz": 67.7}, "Sb15": {"Vzz_1e21_V_per_m2": -16.0, "asymmetry": 0.08, "Vzz_axis": "at 17° to its shortest bond (to S)", "isotope": "121Sb", "quadrupole_coupling_size_MHz": 211, "highest_NQR_line_MHz": 63.1}, "Sb16": {"Vzz_1e21_V_per_m2": -15.0, "asymmetry": 0.37, "Vzz_axis": "at 56° to its shortest bond (to Se)", "isotope": "121Sb", "quadrupole_coupling_size_MHz": 197, "highest_NQR_line_MHz": 57.7}, "Se1": {"Vzz_1e21_V_per_m2": 16.6, "asymmetry": 0.73}, "Se2": {"Vzz_1e21_V_per_m2": 9.81, "asymmetry": 0.64}, "Se3": {"Vzz_1e21_V_per_m2": -31.7, "asymmetry": 0.26}, "Se4": {"Vzz_1e21_V_per_m2": -30.5, "asymmetry": 0.29}, "Se5": {"Vzz_1e21_V_per_m2": 17.1, "asymmetry": 0.7}, "Se6": {"Vzz_1e21_V_per_m2": 9.96, "asymmetry": 0.93}, "Se7": {"Vzz_1e21_V_per_m2": 17.5, "asymmetry": 0.79}, "Se8": {"Vzz_1e21_V_per_m2": -30.1, "asymmetry": 0.35}, "Se9": {"Vzz_1e21_V_per_m2": -28.6, "asymmetry": 0.27}, "Se10": {"Vzz_1e21_V_per_m2": 9.16, "asymmetry": 0.44}, "Se11": {"Vzz_1e21_V_per_m2": 16.8, "asymmetry": 0.8}, "Se12": {"Vzz_1e21_V_per_m2": 9.5, "asymmetry": 0.7}, "Se13": {"Vzz_1e21_V_per_m2": -29.4, "asymmetry": 0.24}, "Se14": {"Vzz_1e21_V_per_m2": -29.7, "asymmetry": 0.33}, "Se15": {"Vzz_1e21_V_per_m2": 9.19, "asymmetry": 0.85}, "Se16": {"Vzz_1e21_V_per_m2": 9.58, "asymmetry": 0.75}, "Se17": {"Vzz_1e21_V_per_m2": -29.4, "asymmetry": 0.23}, "Se18": {"Vzz_1e21_V_per_m2": 17.4, "asymmetry": 0.68}, "Se19": {"Vzz_1e21_V_per_m2": -30.3, "asymmetry": 0.29}, "Se20": {"Vzz_1e21_V_per_m2": 9.82, "asymmetry": 0.67}, "Se21": {"Vzz_1e21_V_per_m2": 17.7, "asymmetry": 0.74}, "S1": {"Vzz_1e21_V_per_m2": 5.53, "asymmetry": 0.81, "isotope": "33S", "quadrupole_coupling_size_MHz": 9.27, "highest_NQR_line_MHz": 5.12}, "S2": {"Vzz_1e21_V_per_m2": 8.29, "asymmetry": 0.52, "isotope": "33S", "quadrupole_coupling_size_MHz": 13.9, "highest_NQR_line_MHz": 7.26}, "S3": {"Vzz_1e21_V_per_m2": 7.88, "asymmetry": 0.5, "isotope": "33S", "quadrupole_coupling_size_MHz": 13.2, "highest_NQR_line_MHz": 6.88}}}, "structure": {"cell": {"a": 14.046, "b": 14.048, "c": 14.379, "alpha": 108.29, "beta": 108.12, "gamma": 111.15}, "sites": [["Sb", "2i", 0.0374, 0.3669, 0.0291], ["Sb", "2i", 0.1047, 0.6399, 0.361], ["Sb", "2i", 0.1174, 0.1548, 0.1432], ["Sb", "2i", 0.1166, 0.2883, 0.5305], ["Sb", "2i", 0.1318, 0.0984, 0.8561], ["Sb", "2i", 0.1358, 0.9582, 0.4696], ["Sb", "2i", 0.155, 0.6147, 0.6472], ["Sb", "2i", 0.2123, 0.8844, 0.9696], ["Sb", "2i", 0.2896, 0.6173, 0.032], ["Sb", "2i", 0.3429, 0.8817, 0.358], ["Sb", "2i", 0.3628, 0.3984, 0.1414], ["Sb", "2i", 0.3682, 0.5397, 0.5307], ["Sb", "2i", 0.3833, 0.2131, 0.4689], ["Sb", "2i", 0.3842, 0.3445, 0.8531], ["Sb", "2i", 0.4035, 0.8698, 0.6456], ["Sb", "2i", 0.4604, 0.133, 0.97], ["Se", "2i", 0.0305, 0.9, 0.054], ["Se", "2i", 0.053, 0.8621, 0.7908], ["Se", "2i", 0.0972, 0.1549, 0.6286], ["Se", "2i", 0.0987, 0.6536, 0.8735], ["Se", "2i", 0.1016, 0.4743, 0.447], ["Se", "2i", 0.1381, 0.4453, 0.7101], ["Se", "2i", 0.148, 0.7811, 0.5556], ["Se", "2i", 0.1538, 0.0962, 0.3726], ["Se", "2i", 0.1534, 0.6006, 0.1298], ["Se", "2i", 0.1952, 0.3899, 0.2097], ["Se", "2i", 0.2206, 0.3514, 0.9453], ["Se", "2i", 0.3025, 0.1098, 0.7896], ["Se", "2i", 0.3459, 0.8998, 0.871], ["Se", "2i", 0.3509, 0.4056, 0.6268], ["Se", "2i", 0.3623, 0.0532, 0.2909], ["Se", "2i", 0.3904, 0.6977, 0.7104], ["Se", "2i", 0.3989, 0.3458, 0.369], ["Se", "2i", 0.4028, 0.0328, 0.5559], ["Se", "2i", 0.4059, 0.8506, 0.1272], ["Se", "2i", 0.4451, 0.638, 0.2116], ["Se", "2i", 0.4721, 0.6016, 0.9486], ["S", "2i", 0.1203, 0.8086, 0.3025], ["S", "2i", 0.2683, 0.1525, 0.0448], ["S", "2i", 0.3462, 0.7323, 0.4548]], "relaxed_in": "r²SCAN+rVV10", "starting_structure": "an ordered model of a disordered alloy, made by putting other elements into a structure from the Materials Project or the Crystallography Open Database and relaxing it with the learned potential PET-OMat"}, "ground_state": {"method": "r²SCAN+rVV10", "program": "dft", "energy_above_hull_meV_per_atom": 2, "magnetic_order": "none"}, "notes_on_the_results": {"notes": ["By Löwdin's projections, Sb10's p orbital along the axis of Vzz holds 0.91 electrons, and the two across it 0.77 each on average; Sb11's p orbital along the axis of Vzz holds 0.90 electrons, and the two across it 0.79 each on average; Sb2's p orbital along the axis of Vzz holds 0.91 electrons, and the two across it 0.77 each on average. These counts move charge from anions to cations, so they compare only between sites with like neighbours, and to about 0.03 electron. In our tests an imbalance of under 0.2 electron followed the gradient poorly.", "Where the asymmetry is near 1, Vzz's sign and axis say little."]}, "run_times": {"this_property": ["r²SCAN+rVV10 single point with electric field gradients (80 atoms, 3×3×3 k-mesh): 4.3 min on 16 vCPUs (AMD EPYC).", "r²SCAN+rVV10 single point (80 atoms, 3×3×3 k-mesh): 6.0 min on 16 vCPUs (AMD EPYC).", "Together these used 2.7 vCPU-hours."]}}